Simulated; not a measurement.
{"material": "amorphous Dy₀.₇Hf₀.₃O₁.₂N₀.₃ on GaN", "family": "amorphous insulators on GaN and silicon carbide", "design": {"channel": "GaN", "host": "Dy", "guest": "Hf", "share": 0.3, "nitrogen": 0.2}, "what": "one periodic stack of amorphous Dy₀.₇Hf₀.₃O₁.₂N₀.₃ and GaN(0001), with two interfaces", "formula": "Dy30Ga120Hf13H18N134O59", "method": "Quenched from the melt with the learned potential PET-MAD, and partly relaxed in r²SCAN (our DFT code) with the channel's inner planes held. The barriers use this stack's line-up, HSE06 edges for the channel, and dielectric-dependent PBE0 edges for the vibrating glass. The channel is two mirrored halves, whose backs are capped with hydrogen and face each other across a gap.", "check_against_measurements": {"summary": "Barriers for holes were compared with 18 photoemission values from three groups, mostly of simple oxides on GaN. A change of insulator within one group's values was 0.63 eV off, against 1.03 eV for predicting no change, but among the metal oxides alone it was hardly better than predicting no change. Barriers for electrons failed the same check (1.6 eV off, no better than no change), and oxynitrides, the interface's own dipole and the other properties are unchecked.", "properties": {"barrier for holes": {"bar": "missed, with an error in a change of 0.63 eV, where 0.5 was allowed and predicting no change gives 1.03", "least_change_taken_as_resolved": "0.65 eV"}}, "failed": {"barrier for electrons": "an error in a change of 1.63 eV, against a bar of 0.50 and 1.60 for predicting no change"}}, "known_limit": "Against 12 measured cases on GaN and SiC, ten of this method's conduction edges were within about 0.8 eV, as often high as low. MgO's was about 3 eV too low, and that of an oxide of Al and Ti 1.5 eV too high. So a change in the barrier for electrons between insulators was no better than predicting none. Where our DFT code holds a lanthanide's 4f shell in the core, it uses pslibrary's PAW files with an added f projector. That projector was set by agreement with VASP, so a repeat in VASP isn't wholly independent.", "caveats": ["The learned potential treated Dy as Y. DFT has Dy with its 4f shell in the core, so the edges leave out any 4f levels.", "By our own rule, a cell is partly crystallised if its cations' strongest Bragg peak is over half a perfect crystal's. Glassy ones have 0.15 to 0.4 of it, and some lie between.", "The hybrid's gaps of these glasses can miss those of real films by about 2 eV either way. Silica's is 9.9 eV against a measured 8.9 (Afanas'ev and Stesmans, 2000), and MgO's barriers on GaN are 2.3 eV for holes and 0.1 for electrons, against a measured 1.2 and 2.8 (Supardan and colleagues, 2019)."], "quench_ps": 13.8, "partly_crystallised": false, "strongest_bragg_peak_of_the_cations": 0.259, "barriers_ev": {"electrons": 0.878, "holes": 0.206}, "r2scan_gap_at_one_k_point_ev": 1.762, "largest_force_left_ev_angstrom": 0.08, "structure_from_learned_potential": {"lattice_angstrom": [[9.567, 5.524, 0.0], [-9.567, 5.524, 0.0], [0.0, 0.0, 47.681]], "sites_fractional": [["Ga", 0.9977, 0.5003, 0.5899], ["Ga", 0.166, 0.8269, 0.5902], ["Ga", 0.9979, 0.013, 0.588], ["Ga", 0.1562, 0.3219, 0.5835], ["Ga", 0.3275, 0.6609, 0.5884], ["Ga", 0.3259, 0.1572, 0.5919], ["Ga", 0.494, 0.4918, 0.5888], ["Ga", 0.6633, 0.8303, 0.5869], ["Ga", 0.5021, 0.9988, 0.5819], ["Ga", 0.6712, 0.3349, 0.5901], ["Ga", 0.8285, 0.6718, 0.5882], ["Ga", 0.8513, 0.1551, 0.5913], ["N", 0.1636, 0.6632, 0.5748], ["N", 0.3324, 0.9963, 0.5757], ["N", 0.171, 0.1649, 0.5731], ["N", 0.3271, 0.4926, 0.575], ["N", 0.4939, 0.8278, 0.5742], ["N", 0.4966, 0.324, 0.5765], ["N", 0.6568, 0.6597, 0.5743], ["N", 0.8258, 0.9897, 0.5718], ["N", 0.6768, 0.165, 0.5783], ["N", 0.8333, 0.5039, 0.5754], ["N", 0.0035, 0.8408, 0.577], ["N", 0.9951, 0.3333, 0.5748], ["Ga", 0.1659, 0.6662, 0.5343], ["Ga", 0.331, 0.9997, 0.5339], ["Ga", 0.1676, 0.1656, 0.5329], ["Ga", 0.3335, 0.4996, 0.5337], ["Ga", 0.4995, 0.8312, 0.5331], ["Ga", 0.499, 0.3315, 0.5351], ["Ga", 0.6656, 0.6656, 0.5338], ["Ga", 0.8327, 0.9993, 0.5327], ["Ga", 0.6706, 0.1687, 0.5346], ["Ga", 0.8336, 0.5009, 0.5345], ["Ga", 0.0006, 0.8347, 0.535], ["Ga", 0.9984, 0.3338, 0.5337], ["N", 0.0, 0.5, 0.5206], ["N", 0.1667, 0.8333, 0.5206], ["N", 0.0, 0.0, 0.5206], ["N", 0.1667, 0.3333, 0.5206], ["N", 0.3333, 0.6667, 0.5206], ["N", 0.3333, 0.1667, 0.5206], ["N", 0.5, 0.5, 0.5206], ["N", 0.6667, 0.8333, 0.5206], ["N", 0.5, 0.0, 0.5206], ["N", 0.6667, 0.3333, 0.5206], ["N", 0.8333, 0.6667, 0.5206], ["N", 0.8333, 0.1667, 0.5206], ["Ga", 0.0, 0.5, 0.4795], ["Ga", 0.1667, 0.8333, 0.4795], ["Ga", 0.0, 0.0, 0.4795], ["Ga", 0.1667, 0.3333, 0.4795], ["Ga", 0.3333, 0.6667, 0.4795], ["Ga", 0.3333, 0.1667, 0.4795], ["Ga", 0.5, 0.5, 0.4795], ["Ga", 0.6667, 0.8333, 0.4795], ["Ga", 0.5, 0.0, 0.4795], ["Ga", 0.6667, 0.3333, 0.4795], ["Ga", 0.8333, 0.6667, 0.4795], ["Ga", 0.8333, 0.1667, 0.4795], ["N", 0.1667, 0.6667, 0.4661], ["N", 0.3333, 1.0, 0.4661], ["N", 0.1667, 0.1667, 0.4661], ["N", 0.3333, 0.5, 0.4661], ["N", 0.5, 0.8333, 0.4661], ["N", 0.5, 0.3333, 0.4661], ["N", 0.6667, 0.6667, 0.4661], ["N", 0.8333, 1.0, 0.4661], ["N", 0.6667, 0.1667, 0.4661], ["N", 0.8333, 0.5, 0.4661], ["N", 0.0, 0.8333, 0.4661], ["N", 1.0, 0.3333, 0.4661], ["Ga", 0.1667, 0.6667, 0.425], ["Ga", 0.3333, 1.0, 0.425], ["Ga", 0.1667, 0.1667, 0.425], ["Ga", 0.3333, 0.5, 0.425], ["Ga", 0.5, 0.8333, 0.425], ["Ga", 0.5, 0.3333, 0.425], ["Ga", 0.6667, 0.6667, 0.425], ["Ga", 0.8333, 1.0, 0.425], ["Ga", 0.6667, 0.1667, 0.425], ["Ga", 0.8333, 0.5, 0.425], ["Ga", 0.0, 0.8333, 0.425], ["Ga", 1.0, 0.3333, 0.425], ["N", 0.0, 0.5, 0.4116], ["N", 0.1667, 0.8333, 0.4116], ["N", 0.0, 0.0, 0.4116], ["N", 0.1667, 0.3333, 0.4116], ["N", 0.3333, 0.6667, 0.4116], ["N", 0.3333, 0.1667, 0.4116], ["N", 0.5, 0.5, 0.4116], ["N", 0.6667, 0.8333, 0.4116], ["N", 0.5, 0.0, 0.4116], ["N", 0.6667, 0.3333, 0.4116], ["N", 0.8333, 0.6667, 0.4116], ["N", 0.8333, 0.1667, 0.4116], ["Ga", 0.0, 0.5, 0.3706], ["Ga", 0.1667, 0.8333, 0.3706], ["Ga", 0.0, 0.0, 0.3706], ["Ga", 0.1667, 0.3333, 0.3706], ["Ga", 0.3333, 0.6667, 0.3706], ["Ga", 0.3333, 0.1667, 0.3706], ["Ga", 0.5, 0.5, 0.3706], ["Ga", 0.6667, 0.8333, 0.3706], ["Ga", 0.5, 0.0, 0.3706], ["Ga", 0.6667, 0.3333, 0.3706], ["Ga", 0.8333, 0.6667, 0.3706], ["Ga", 0.8333, 0.1667, 0.3706], ["N", 0.1667, 0.6667, 0.3571], ["N", 0.3333, 1.0, 0.3571], ["N", 0.1667, 0.1667, 0.3571], ["N", 0.3333, 0.5, 0.3571], ["N", 0.5, 0.8333, 0.3571], ["N", 0.5, 0.3333, 0.3571], ["N", 0.6667, 0.6667, 0.3571], ["N", 0.8333, 1.0, 0.3571], ["N", 0.6667, 0.1667, 0.3571], ["N", 0.8333, 0.5, 0.3571], ["N", 0.0, 0.8333, 0.3571], ["N", 1.0, 0.3333, 0.3571], ["H", 0.3333, 1.0, 0.3357], ["H", 0.1667, 0.1667, 0.3357], ["H", 0.3333, 0.5, 0.3357], ["H", 0.5, 0.8333, 0.3357], ["H", 0.6667, 0.6667, 0.3357], ["H", 0.6667, 0.1667, 0.3357], ["H", 0.8333, 0.5, 0.3357], ["H", 0.0, 0.8333, 0.3357], ["H", 1.0, 0.3333, 0.3357], ["Ga", 0.0065, 0.5098, 0.9987], ["Ga", 0.1784, 0.8505, 0.9944], ["Ga", 0.0031, 0.0023, 0.0024], ["Ga", 0.1716, 0.3337, 0.9987], ["Ga", 0.3363, 0.6721, 0.9985], ["Ga", 0.3391, 0.17, 0.0081], ["Ga", 0.5019, 0.5043, 0.0018], ["Ga", 0.6736, 0.8336, 0.0023], ["Ga", 0.5095, 0.9985, 0.0035], ["Ga", 0.6612, 0.3261, 0.9993], ["Ga", 0.8375, 0.6671, 0.9965], ["Ga", 0.8393, 0.1705, 0.9967], ["N", 0.1725, 0.6789, 0.0118], ["N", 0.3425, 0.0042, 0.0143], ["N", 0.1707, 0.1691, 0.0144], ["N", 0.332, 0.5028, 0.0131], ["N", 0.5038, 0.829, 0.0146], ["N", 0.5031, 0.338, 0.0154], ["N", 0.6733, 0.6673, 0.0139], ["N", 0.8381, 0.0064, 0.0141], ["N", 0.6747, 0.1694, 0.0138], ["N", 0.8317, 0.4976, 0.0115], ["N", 0.0058, 0.8342, 0.0121], ["N", 0.0054, 0.3377, 0.0113], ["Ga", 0.1677, 0.6689, 0.0531], ["Ga", 0.3331, 0.9975, 0.0554], ["Ga", 0.1656, 0.1675, 0.0557], ["Ga", 0.3325, 0.5007, 0.0541], ["Ga", 0.4999, 0.8312, 0.0551], ["Ga", 0.5025, 0.3357, 0.056], ["Ga", 0.6687, 0.6671, 0.0545], ["Ga", 0.8336, 0.0017, 0.0547], ["Ga", 0.6691, 0.1681, 0.0545], ["Ga", 0.8333, 0.5003, 0.0532], ["Ga", 0.0009, 0.8318, 0.0533], ["Ga", 0.0001, 0.334, 0.0531], ["N", 0.0, 0.5, 0.0679], ["N", 0.1667, 0.8333, 0.0679], ["N", 0.0, 0.0, 0.0679], ["N", 0.1667, 0.3333, 0.0679], ["N", 0.3333, 0.6667, 0.0679], ["N", 0.3333, 0.1667, 0.0679], ["N", 0.5, 0.5, 0.0679], ["N", 0.6667, 0.8333, 0.0679], ["N", 0.5, 0.0, 0.0679], ["N", 0.6667, 0.3333, 0.0679], ["N", 0.8333, 0.6667, 0.0679], ["N", 0.8333, 0.1667, 0.0679], ["Ga", 0.0, 0.5, 0.1089], ["Ga", 0.1667, 0.8333, 0.1089], ["Ga", 0.0, 0.0, 0.1089], ["Ga", 0.1667, 0.3333, 0.1089], ["Ga", 0.3333, 0.6667, 0.1089], ["Ga", 0.3333, 0.1667, 0.1089], ["Ga", 0.5, 0.5, 0.1089], ["Ga", 0.6667, 0.8333, 0.1089], ["Ga", 0.5, 0.0, 0.1089], ["Ga", 0.6667, 0.3333, 0.1089], ["Ga", 0.8333, 0.6667, 0.1089], ["Ga", 0.8333, 0.1667, 0.1089], ["N", 0.1667, 0.6667, 0.1224], ["N", 0.3333, 1.0, 0.1224], ["N", 0.1667, 0.1667, 0.1224], ["N", 0.3333, 0.5, 0.1224], ["N", 0.5, 0.8333, 0.1224], ["N", 0.5, 0.3333, 0.1224], ["N", 0.6667, 0.6667, 0.1224], ["N", 0.8333, 1.0, 0.1224], ["N", 0.6667, 0.1667, 0.1224], ["N", 0.8333, 0.5, 0.1224], ["N", 0.0, 0.8333, 0.1224], ["N", 1.0, 0.3333, 0.1224], ["Ga", 0.1667, 0.6667, 0.1634], ["Ga", 0.3333, 1.0, 0.1634], ["Ga", 0.1667, 0.1667, 0.1634], ["Ga", 0.3333, 0.5, 0.1634], ["Ga", 0.5, 0.8333, 0.1634], ["Ga", 0.5, 0.3333, 0.1634], ["Ga", 0.6667, 0.6667, 0.1634], ["Ga", 0.8333, 1.0, 0.1634], ["Ga", 0.6667, 0.1667, 0.1634], ["Ga", 0.8333, 0.5, 0.1634], ["Ga", 0.0, 0.8333, 0.1634], ["Ga", 1.0, 0.3333, 0.1634], ["N", 0.0, 0.5, 0.1768], ["N", 0.1667, 0.8333, 0.1768], ["N", 0.0, 0.0, 0.1768], ["N", 0.1667, 0.3333, 0.1768], ["N", 0.3333, 0.6667, 0.1768], ["N", 0.3333, 0.1667, 0.1768], ["N", 0.5, 0.5, 0.1768], ["N", 0.6667, 0.8333, 0.1768], ["N", 0.5, 0.0, 0.1768], ["N", 0.6667, 0.3333, 0.1768], ["N", 0.8333, 0.6667, 0.1768], ["N", 0.8333, 0.1667, 0.1768], ["Ga", 0.0, 0.5, 0.2179], ["Ga", 0.1667, 0.8333, 0.2179], ["Ga", 0.0, 0.0, 0.2179], ["Ga", 0.1667, 0.3333, 0.2179], ["Ga", 0.3333, 0.6667, 0.2179], ["Ga", 0.3333, 0.1667, 0.2179], ["Ga", 0.5, 0.5, 0.2179], ["Ga", 0.6667, 0.8333, 0.2179], ["Ga", 0.5, 0.0, 0.2179], ["Ga", 0.6667, 0.3333, 0.2179], ["Ga", 0.8333, 0.6667, 0.2179], ["Ga", 0.8333, 0.1667, 0.2179], ["N", 0.1667, 0.6667, 0.2313], ["N", 0.3333, 1.0, 0.2313], ["N", 0.1667, 0.1667, 0.2313], ["N", 0.3333, 0.5, 0.2313], ["N", 0.5, 0.8333, 0.2313], ["N", 0.5, 0.3333, 0.2313], ["N", 0.6667, 0.6667, 0.2313], ["N", 0.8333, 1.0, 0.2313], ["N", 0.6667, 0.1667, 0.2313], ["N", 0.8333, 0.5, 0.2313], ["N", 0.0, 0.8333, 0.2313], ["N", 1.0, 0.3333, 0.2313], ["H", 0.3333, 1.0, 0.2527], ["H", 0.1667, 0.1667, 0.2527], ["H", 0.3333, 0.5, 0.2527], ["H", 0.5, 0.8333, 0.2527], ["H", 0.6667, 0.6667, 0.2527], ["H", 0.6667, 0.1667, 0.2527], ["H", 0.8333, 0.5, 0.2527], ["H", 0.0, 0.8333, 0.2527], ["H", 1.0, 0.3333, 0.2527], ["O", 0.6203, 0.7509, 0.8044], ["Dy", 0.1543, 0.2389, 0.652], ["Dy", 0.8392, 0.2175, 0.8167], ["Hf", 0.2718, 0.7695, 0.8434], ["Dy", 0.0126, 0.7477, 0.7154], ["O", 0.5421, 0.9819, 0.7407], ["O", 0.3182, 0.1889, 0.802], ["O", 0.2199, 0.7901, 0.8847], ["Hf", 0.8451, 0.4928, 0.7664], ["O", 0.8731, 0.1306, 0.7185], ["O", 0.3362, 0.6516, 0.6263], ["Dy", 0.3014, 0.4629, 0.7107], ["O", 0.0124, 0.0178, 0.9634], ["O", 0.8632, 0.7435, 0.7995], ["Hf", 0.8301, 0.8969, 0.8219], ["Dy", 0.1379, 0.9263, 0.8735], ["Dy", 0.3746, 0.3346, 0.7677], ["N", 0.2881, 0.1333, 0.6312], ["O", 0.1422, 0.8316, 0.8305], ["Hf", 0.5881, 0.1729, 0.7518], ["O", 0.3565, 0.1994, 0.9198], ["O", 0.5746, 0.0302, 0.908], ["O", 0.493, 0.4968, 0.9641], ["O", 0.677, 0.1851, 0.8499], ["N", 0.6712, 0.4551, 0.7907], ["Dy", 0.4889, 0.3196, 0.6497], ["O", 0.338, 0.3106, 0.684], ["O", 0.19, 0.3101, 0.9599], ["O", 0.9416, 0.395, 0.7877], ["O", 0.0511, 0.6661, 0.7646], ["N", 0.5155, 0.5359, 0.9058], ["Hf", 0.1672, 0.1713, 0.8299], ["O", 0.8032, 0.0343, 0.7945], ["Dy", 0.0824, 0.8619, 0.7859], ["O", 0.1953, 0.5651, 0.835], ["N", 0.8013, 0.6067, 0.7365], ["O", 0.6957, 0.8195, 0.6797], ["O", 0.9943, 0.5585, 0.6883], ["Hf", 0.8729, 0.856, 0.9418], ["O", 0.3272, 0.4891, 0.7848], ["Dy", 0.6464, 0.4812, 0.9385], ["O", 0.7603, 0.9046, 0.9113], ["Hf", 0.1722, 0.9415, 0.6557], ["Dy", 0.9289, 0.084, 0.8822], ["Dy", 0.9615, 0.3624, 0.7108], ["N", 0.0707, 0.9411, 0.7422], ["N", 0.9766, 0.1287, 0.6185], ["O", 0.5295, 0.9811, 0.9655], ["Hf", 0.6304, 0.4348, 0.7196], ["O", 0.0223, 0.5359, 0.9602], ["N", 0.2308, 0.9143, 0.9562], ["Hf", 0.1648, 0.1517, 0.9329], ["Hf", 0.7638, 0.3608, 0.8739], ["O", 0.6686, 0.8526, 0.6246], ["O", 0.1427, 0.4834, 0.7358], ["Dy", 0.5176, 0.677, 0.6503], ["N", 0.7579, 0.3395, 0.7353], ["N", 0.6039, 0.3883, 0.855], ["O", 0.1818, 0.8096, 0.6286], ["O", 0.9034, 0.2862, 0.8854], ["Dy", 0.9719, 0.0674, 0.754], ["Hf", 0.6786, 0.993, 0.9414], ["Dy", 0.1786, 0.6044, 0.6589], ["Dy", 0.244, 0.1106, 0.7142], ["N", 0.8349, 0.1668, 0.9562], ["O", 0.3584, 0.7576, 0.8006], ["O", 0.0737, 0.0492, 0.6732], ["O", 0.8179, 0.6978, 0.6258], ["O", 0.7185, 0.8669, 0.7497], ["N", 0.8313, 0.6722, 0.9564], ["Hf", 0.5786, 0.9837, 0.8665], ["Dy", 0.5741, 0.9076, 0.7832], ["O", 0.0221, 0.2336, 0.8388], ["O", 0.9745, 0.7845, 0.67], ["O", 0.5089, 0.5133, 0.7362], ["O", 0.2916, 0.1284, 0.8563], ["O", 0.1596, 0.5161, 0.9122], ["O", 0.3731, 0.6457, 0.6842], ["Dy", 0.401, 0.3355, 0.8812], ["O", 0.7048, 0.8504, 0.9634], ["O", 0.4735, 0.481, 0.6277], ["O", 0.5909, 0.283, 0.9628], ["O", 0.0337, 0.0339, 0.7989], ["Dy", 0.6837, 0.6698, 0.7655], ["N", 0.7404, 0.9675, 0.8528], ["Dy", 0.1852, 0.7093, 0.9349], ["O", 0.458, 0.7604, 0.8623], ["Dy", 0.1305, 0.4147, 0.8704], ["O", 0.4317, 0.9738, 0.8409], ["O", 0.1904, 0.2463, 0.7407], ["O", 0.6793, 0.3567, 0.6281], ["Dy", 0.9409, 0.3629, 0.9313], ["O", 0.7769, 0.411, 0.9137], ["Dy", 0.6276, 0.7302, 0.8817], ["Dy", 0.8527, 0.5533, 0.6518], ["O", 0.0056, 0.9891, 0.8508], ["O", 0.7537, 0.7126, 0.85], ["Dy", 0.4101, 0.5954, 0.8228], ["O", 0.0267, 0.9604, 0.9102], ["N", 0.1511, 0.2533, 0.8995], ["O", 0.6593, 0.4587, 0.6793], ["O", 0.3367, 0.6761, 0.9592], ["Dy", 0.6782, 0.9413, 0.7126], ["Dy", 0.8597, 0.8923, 0.6502], ["Dy", 0.3403, 0.5058, 0.9365], ["O", 0.001, 0.5064, 0.6283], ["Dy", 0.4411, 0.0839, 0.9412], ["O", 0.2513, 0.9347, 0.6912], ["Dy", 0.1648, 0.5529, 0.7792], ["Dy", 0.4915, 0.1893, 0.8261], ["N", 0.4606, 0.2335, 0.7362], ["Hf", 0.7493, 0.55, 0.8295], ["O", 0.6042, 0.131, 0.7924], ["O", 0.3033, 0.3842, 0.8454], ["O", 0.8871, 0.5041, 0.8469], ["O", 0.1205, 0.3881, 0.6775]]}, "structure_after_r2scan": {"lattice_angstrom": [[9.567, 5.524, 0.0], [-9.567, 5.524, 0.0], [0.0, 0.0, 47.681]], "sites_fractional": [["Ga", 0.998, 0.5003, 0.5898], ["Ga", 0.1659, 0.8267, 0.5902], ["Ga", 0.0008, 0.0161, 0.5876], ["Ga", 0.1481, 0.3143, 0.5864], ["Ga", 0.3264, 0.6589, 0.5889], ["Ga", 0.3248, 0.1574, 0.5915], ["Ga", 0.4917, 0.4911, 0.589], ["Ga", 0.6639, 0.8312, 0.5877], ["Ga", 0.5016, 0.998, 0.5822], ["Ga", 0.6704, 0.3353, 0.5902], ["Ga", 0.8277, 0.6712, 0.5887], ["Ga", 0.8519, 0.1612, 0.59], ["N", 0.1641, 0.6638, 0.5749], ["N", 0.3323, 0.9958, 0.5757], ["N", 0.1724, 0.165, 0.5724], ["N", 0.3231, 0.4891, 0.5758], ["N", 0.4944, 0.8274, 0.5747], ["N", 0.497, 0.3251, 0.5765], ["N", 0.6565, 0.6602, 0.5748], ["N", 0.8261, 0.9913, 0.5725], ["N", 0.6753, 0.1655, 0.5779], ["N", 0.833, 0.5044, 0.5757], ["N", 0.0023, 0.8405, 0.5772], ["N", 0.9954, 0.3366, 0.5738], ["Ga", 0.166, 0.666, 0.5344], ["Ga", 0.331, 0.9999, 0.5341], ["Ga", 0.168, 0.1666, 0.5329], ["Ga", 0.332, 0.4981, 0.5346], ["Ga", 0.4994, 0.8309, 0.5335], ["Ga", 0.499, 0.3319, 0.5352], ["Ga", 0.6653, 0.6655, 0.5342], ["Ga", 0.8326, 0.9991, 0.533], ["Ga", 0.6705, 0.1688, 0.5346], ["Ga", 0.8339, 0.5011, 0.5348], ["Ga", 0.0005, 0.8349, 0.5352], ["Ga", 0.9996, 0.3346, 0.5336], ["N", 0.0, 0.5, 0.5206], ["N", 0.1667, 0.8333, 0.5206], ["N", 0.0, 0.0, 0.5206], ["N", 0.1667, 0.3333, 0.5206], ["N", 0.3333, 0.6667, 0.5206], ["N", 0.3333, 0.1667, 0.5206], ["N", 0.5, 0.5, 0.5206], ["N", 0.6667, 0.8333, 0.5206], ["N", 0.5, 0.0, 0.5206], ["N", 0.6667, 0.3333, 0.5206], ["N", 0.8333, 0.6667, 0.5206], ["N", 0.8333, 0.1667, 0.5206], ["Ga", 0.0, 0.5, 0.4795], ["Ga", 0.1667, 0.8333, 0.4795], ["Ga", 0.0, 0.0, 0.4795], ["Ga", 0.1667, 0.3333, 0.4795], ["Ga", 0.3333, 0.6667, 0.4795], ["Ga", 0.3333, 0.1667, 0.4795], ["Ga", 0.5, 0.5, 0.4795], ["Ga", 0.6667, 0.8333, 0.4795], ["Ga", 0.5, 0.0, 0.4795], ["Ga", 0.6667, 0.3333, 0.4795], ["Ga", 0.8333, 0.6667, 0.4795], ["Ga", 0.8333, 0.1667, 0.4795], ["N", 0.1667, 0.6667, 0.4661], ["N", 0.3333, 1.0, 0.4661], ["N", 0.1667, 0.1667, 0.4661], ["N", 0.3333, 0.5, 0.4661], ["N", 0.5, 0.8333, 0.4661], ["N", 0.5, 0.3333, 0.4661], ["N", 0.6667, 0.6667, 0.4661], ["N", 0.8333, 1.0, 0.4661], ["N", 0.6667, 0.1667, 0.4661], ["N", 0.8333, 0.5, 0.4661], ["N", 0.0, 0.8333, 0.4661], ["N", 1.0, 0.3333, 0.4661], ["Ga", 0.1667, 0.6667, 0.425], ["Ga", 0.3333, 1.0, 0.425], ["Ga", 0.1667, 0.1667, 0.425], ["Ga", 0.3333, 0.5, 0.425], ["Ga", 0.5, 0.8333, 0.425], ["Ga", 0.5, 0.3333, 0.425], ["Ga", 0.6667, 0.6667, 0.425], ["Ga", 0.8333, 1.0, 0.425], ["Ga", 0.6667, 0.1667, 0.425], ["Ga", 0.8333, 0.5, 0.425], ["Ga", 0.0, 0.8333, 0.425], ["Ga", 1.0, 0.3333, 0.425], ["N", 0.0, 0.5, 0.4116], ["N", 0.1667, 0.8333, 0.4116], ["N", 0.0, 0.0, 0.4116], ["N", 0.1667, 0.3333, 0.4116], ["N", 0.3333, 0.6667, 0.4116], ["N", 0.3333, 0.1667, 0.4116], ["N", 0.5, 0.5, 0.4116], ["N", 0.6667, 0.8333, 0.4116], ["N", 0.5, 0.0, 0.4116], ["N", 0.6667, 0.3333, 0.4116], ["N", 0.8333, 0.6667, 0.4116], ["N", 0.8333, 0.1667, 0.4116], ["Ga", 0.0, 0.5, 0.3706], ["Ga", 0.1667, 0.8333, 0.3706], ["Ga", 0.0, 0.0, 0.3706], ["Ga", 0.1667, 0.3333, 0.3706], ["Ga", 0.3333, 0.6667, 0.3706], ["Ga", 0.3333, 0.1667, 0.3706], ["Ga", 0.5, 0.5, 0.3706], ["Ga", 0.6667, 0.8333, 0.3706], ["Ga", 0.5, 0.0, 0.3706], ["Ga", 0.6667, 0.3333, 0.3706], ["Ga", 0.8333, 0.6667, 0.3706], ["Ga", 0.8333, 0.1667, 0.3706], ["N", 0.1667, 0.6667, 0.3571], ["N", 0.3333, 1.0, 0.3571], ["N", 0.1667, 0.1667, 0.3571], ["N", 0.3333, 0.5, 0.3571], ["N", 0.5, 0.8333, 0.3571], ["N", 0.5, 0.3333, 0.3571], ["N", 0.6667, 0.6667, 0.3571], ["N", 0.8333, 1.0, 0.3571], ["N", 0.6667, 0.1667, 0.3571], ["N", 0.8333, 0.5, 0.3571], ["N", 0.0, 0.8333, 0.3571], ["N", 1.0, 0.3333, 0.3571], ["H", 0.3333, 1.0, 0.3357], ["H", 0.1667, 0.1667, 0.3357], ["H", 0.3333, 0.5, 0.3357], ["H", 0.5, 0.8333, 0.3357], ["H", 0.6667, 0.6667, 0.3357], ["H", 0.6667, 0.1667, 0.3357], ["H", 0.8333, 0.5, 0.3357], ["H", 0.0, 0.8333, 0.3357], ["H", 1.0, 0.3333, 0.3357], ["Ga", 0.0042, 0.5101, 0.9986], ["Ga", 0.177, 0.8515, 0.9945], ["Ga", 0.0013, 0.002, 0.0023], ["Ga", 0.1698, 0.3335, 0.999], ["Ga", 0.3341, 0.672, 0.9984], ["Ga", 0.3384, 0.1703, 0.0071], ["Ga", 0.4997, 0.5045, 0.0019], ["Ga", 0.6716, 0.8345, 0.0021], ["Ga", 0.5077, 0.9994, 0.0033], ["Ga", 0.6586, 0.3262, 0.9993], ["Ga", 0.8349, 0.6672, 0.9962], ["Ga", 0.8377, 0.1713, 0.9966], ["N", 0.1706, 0.6786, 0.0119], ["N", 0.3415, 0.0047, 0.0144], ["N", 0.1695, 0.1687, 0.0143], ["N", 0.33, 0.5031, 0.0133], ["N", 0.5021, 0.8296, 0.0144], ["N", 0.5015, 0.3385, 0.0154], ["N", 0.6714, 0.6683, 0.0139], ["N", 0.8368, 0.0068, 0.014], ["N", 0.6732, 0.1699, 0.0137], ["N", 0.8297, 0.4978, 0.0114], ["N", 0.0037, 0.834, 0.0121], ["N", 0.0042, 0.3386, 0.0114], ["Ga", 0.1674, 0.6689, 0.053], ["Ga", 0.3331, 0.998, 0.0553], ["Ga", 0.1657, 0.1673, 0.0555], ["Ga", 0.3322, 0.5008, 0.0541], ["Ga", 0.4996, 0.8313, 0.0549], ["Ga", 0.502, 0.3355, 0.0558], ["Ga", 0.6686, 0.6672, 0.0544], ["Ga", 0.8334, 0.0018, 0.0545], ["Ga", 0.6689, 0.1681, 0.0543], ["Ga", 0.8329, 0.5003, 0.0531], ["Ga", 0.0005, 0.8317, 0.0532], ["Ga", 0.9999, 0.334, 0.0531], ["N", 0.0, 0.5, 0.0679], ["N", 0.1667, 0.8333, 0.0679], ["N", 0.0, 0.0, 0.0679], ["N", 0.1667, 0.3333, 0.0679], ["N", 0.3333, 0.6667, 0.0679], ["N", 0.3333, 0.1667, 0.0679], ["N", 0.5, 0.5, 0.0679], ["N", 0.6667, 0.8333, 0.0679], ["N", 0.5, 0.0, 0.0679], ["N", 0.6667, 0.3333, 0.0679], ["N", 0.8333, 0.6667, 0.0679], ["N", 0.8333, 0.1667, 0.0679], ["Ga", 0.0, 0.5, 0.1089], ["Ga", 0.1667, 0.8333, 0.1089], ["Ga", 0.0, 0.0, 0.1089], ["Ga", 0.1667, 0.3333, 0.1089], ["Ga", 0.3333, 0.6667, 0.1089], ["Ga", 0.3333, 0.1667, 0.1089], ["Ga", 0.5, 0.5, 0.1089], ["Ga", 0.6667, 0.8333, 0.1089], ["Ga", 0.5, 0.0, 0.1089], ["Ga", 0.6667, 0.3333, 0.1089], ["Ga", 0.8333, 0.6667, 0.1089], ["Ga", 0.8333, 0.1667, 0.1089], ["N", 0.1667, 0.6667, 0.1224], ["N", 0.3333, 1.0, 0.1224], ["N", 0.1667, 0.1667, 0.1224], ["N", 0.3333, 0.5, 0.1224], ["N", 0.5, 0.8333, 0.1224], ["N", 0.5, 0.3333, 0.1224], ["N", 0.6667, 0.6667, 0.1224], ["N", 0.8333, 1.0, 0.1224], ["N", 0.6667, 0.1667, 0.1224], ["N", 0.8333, 0.5, 0.1224], ["N", 0.0, 0.8333, 0.1224], ["N", 1.0, 0.3333, 0.1224], ["Ga", 0.1667, 0.6667, 0.1634], ["Ga", 0.3333, 1.0, 0.1634], ["Ga", 0.1667, 0.1667, 0.1634], ["Ga", 0.3333, 0.5, 0.1634], ["Ga", 0.5, 0.8333, 0.1634], ["Ga", 0.5, 0.3333, 0.1634], ["Ga", 0.6667, 0.6667, 0.1634], ["Ga", 0.8333, 1.0, 0.1634], ["Ga", 0.6667, 0.1667, 0.1634], ["Ga", 0.8333, 0.5, 0.1634], ["Ga", 0.0, 0.8333, 0.1634], ["Ga", 1.0, 0.3333, 0.1634], ["N", 0.0, 0.5, 0.1768], ["N", 0.1667, 0.8333, 0.1768], ["N", 0.0, 0.0, 0.1768], ["N", 0.1667, 0.3333, 0.1768], ["N", 0.3333, 0.6667, 0.1768], ["N", 0.3333, 0.1667, 0.1768], ["N", 0.5, 0.5, 0.1768], ["N", 0.6667, 0.8333, 0.1768], ["N", 0.5, 0.0, 0.1768], ["N", 0.6667, 0.3333, 0.1768], ["N", 0.8333, 0.6667, 0.1768], ["N", 0.8333, 0.1667, 0.1768], ["Ga", 0.0, 0.5, 0.2179], ["Ga", 0.1667, 0.8333, 0.2179], ["Ga", 0.0, 0.0, 0.2179], ["Ga", 0.1667, 0.3333, 0.2179], ["Ga", 0.3333, 0.6667, 0.2179], ["Ga", 0.3333, 0.1667, 0.2179], ["Ga", 0.5, 0.5, 0.2179], ["Ga", 0.6667, 0.8333, 0.2179], ["Ga", 0.5, 0.0, 0.2179], ["Ga", 0.6667, 0.3333, 0.2179], ["Ga", 0.8333, 0.6667, 0.2179], ["Ga", 0.8333, 0.1667, 0.2179], ["N", 0.1667, 0.6667, 0.2313], ["N", 0.3333, 1.0, 0.2313], ["N", 0.1667, 0.1667, 0.2313], ["N", 0.3333, 0.5, 0.2313], ["N", 0.5, 0.8333, 0.2313], ["N", 0.5, 0.3333, 0.2313], ["N", 0.6667, 0.6667, 0.2313], ["N", 0.8333, 1.0, 0.2313], ["N", 0.6667, 0.1667, 0.2313], ["N", 0.8333, 0.5, 0.2313], ["N", 0.0, 0.8333, 0.2313], ["N", 1.0, 0.3333, 0.2313], ["H", 0.3333, 1.0, 0.2527], ["H", 0.1667, 0.1667, 0.2527], ["H", 0.3333, 0.5, 0.2527], ["H", 0.5, 0.8333, 0.2527], ["H", 0.6667, 0.6667, 0.2527], ["H", 0.6667, 0.1667, 0.2527], ["H", 0.8333, 0.5, 0.2527], ["H", 0.0, 0.8333, 0.2527], ["H", 1.0, 0.3333, 0.2527], ["O", 0.611, 0.7476, 0.8041], ["Dy", 0.1543, 0.2408, 0.6526], ["Dy", 0.828, 0.2097, 0.8172], ["Hf", 0.2629, 0.7696, 0.8434], ["Dy", 0.9975, 0.7347, 0.717], ["O", 0.5336, 0.9754, 0.7401], ["O", 0.3097, 0.1882, 0.8022], ["O", 0.2099, 0.7879, 0.8849], ["Hf", 0.8329, 0.4841, 0.7675], ["O", 0.865, 0.1238, 0.7179], ["O", 0.3354, 0.6521, 0.6269], ["Dy", 0.2946, 0.4603, 0.7114], ["O", 0.0055, 0.0142, 0.9635], ["O", 0.854, 0.7415, 0.7995], ["Hf", 0.821, 0.8963, 0.8216], ["Dy", 0.132, 0.9281, 0.8735], ["Dy", 0.3655, 0.3314, 0.7678], ["N", 0.285, 0.134, 0.6307], ["O", 0.1329, 0.8322, 0.8308], ["Hf", 0.5772, 0.1648, 0.7516], ["O", 0.3513, 0.2037, 0.9204], ["O", 0.5677, 0.032, 0.9078], ["O", 0.4847, 0.4948, 0.9644], ["O", 0.6683, 0.1866, 0.8498], ["N", 0.6585, 0.4481, 0.7915], ["Dy", 0.4862, 0.3165, 0.65], ["O", 0.3354, 0.3115, 0.6843], ["O", 0.1847, 0.3075, 0.9604], ["O", 0.9317, 0.3891, 0.7885], ["O", 0.0389, 0.6598, 0.7653], ["N", 0.508, 0.5384, 0.9059], ["Hf", 0.1593, 0.1695, 0.8298], ["O", 0.7951, 0.0311, 0.7937], ["Dy", 0.0731, 0.8575, 0.7863], ["O", 0.1867, 0.5648, 0.8348], ["N", 0.7908, 0.5991, 0.7371], ["O", 0.6915, 0.8071, 0.6809], ["O", 0.9889, 0.5518, 0.6887], ["Hf", 0.8649, 0.8563, 0.9414], ["O", 0.319, 0.4874, 0.7849], ["Dy", 0.6358, 0.4798, 0.9381], ["O", 0.7527, 0.9068, 0.9108], ["Hf", 0.1725, 0.9438, 0.6551], ["Dy", 0.9218, 0.0846, 0.8819], ["Dy", 0.9545, 0.357, 0.7113], ["N", 0.063, 0.9352, 0.7416], ["N", 0.9953, 0.1545, 0.6158], ["O", 0.5258, 0.9824, 0.9654], ["Hf", 0.6207, 0.4281, 0.7196], ["O", 0.0159, 0.5373, 0.9602], ["N", 0.2289, 0.9162, 0.9566], ["Hf", 0.1577, 0.1512, 0.9328], ["Hf", 0.7571, 0.3632, 0.8735], ["O", 0.6712, 0.8509, 0.6257], ["O", 0.1334, 0.4776, 0.7365], ["Dy", 0.5138, 0.6726, 0.6509], ["N", 0.7479, 0.3333, 0.736], ["N", 0.595, 0.3877, 0.8552], ["O", 0.1789, 0.8084, 0.6286], ["O", 0.8978, 0.2889, 0.8848], ["Dy", 0.9646, 0.0618, 0.7537], ["Hf", 0.6749, 0.9971, 0.9412], ["Dy", 0.1753, 0.6019, 0.6596], ["Dy", 0.239, 0.1079, 0.7142], ["N", 0.8307, 0.1701, 0.9562], ["O", 0.3507, 0.7568, 0.801], ["O", 0.0678, 0.0459, 0.672], ["O", 0.8181, 0.6935, 0.6265], ["O", 0.7088, 0.862, 0.7494], ["N", 0.8214, 0.6727, 0.9562], ["Hf", 0.5701, 0.9858, 0.8662], ["Dy", 0.5656, 0.903, 0.7827], ["O", 0.0147, 0.2322, 0.8388], ["O", 0.9762, 0.7803, 0.6713], ["O", 0.5002, 0.5083, 0.7362], ["O", 0.284, 0.1296, 0.8564], ["O", 0.1514, 0.5159, 0.9122], ["O", 0.369, 0.6437, 0.6847], ["Dy", 0.3934, 0.337, 0.8813], ["O", 0.7004, 0.8547, 0.9634], ["O", 0.4728, 0.4792, 0.6282], ["O", 0.5835, 0.2821, 0.9631], ["O", 0.0257, 0.0309, 0.7987], ["Dy", 0.6726, 0.6644, 0.7655], ["N", 0.7331, 0.972, 0.8518], ["Dy", 0.1798, 0.709, 0.9348], ["O", 0.4493, 0.7625, 0.8622], ["Dy", 0.1237, 0.4147, 0.8704], ["O", 0.4205, 0.9756, 0.8416], ["O", 0.1818, 0.2424, 0.7406], ["O", 0.6765, 0.352, 0.6283], ["Dy", 0.9329, 0.366, 0.9306], ["O", 0.7698, 0.4125, 0.9134], ["Dy", 0.6166, 0.7332, 0.8819], ["Dy", 0.8507, 0.5468, 0.6523], ["O", 0.9964, 0.988, 0.8508], ["O", 0.7397, 0.7131, 0.85], ["Dy", 0.401, 0.5954, 0.8229], ["O", 0.0189, 0.9617, 0.9099], ["N", 0.1452, 0.2549, 0.8998], ["O", 0.657, 0.451, 0.6796], ["O", 0.3289, 0.6728, 0.9592], ["Dy", 0.6706, 0.9361, 0.7123], ["Dy", 0.8561, 0.8797, 0.6523], ["Dy", 0.3305, 0.5015, 0.9364], ["O", 0.9999, 0.5032, 0.6283], ["Dy", 0.4366, 0.0848, 0.9406], ["O", 0.2727, 0.957, 0.6883], ["Dy", 0.1535, 0.5481, 0.7801], ["Dy", 0.4847, 0.1914, 0.8258], ["N", 0.4507, 0.2288, 0.7366], ["Hf", 0.7374, 0.5508, 0.8297], ["O", 0.5916, 0.1228, 0.7923], ["O", 0.2946, 0.3848, 0.8458], ["O", 0.8773, 0.5096, 0.8468], ["O", 0.1173, 0.3867, 0.6783]]}, "definitions": "The barrier for holes is the channel's valence edge less the insulator's, and that for electrons is the insulator's conduction edge less the channel's. By our own rule, the glass's valence edge passes over one filled level for every 20 anions, which in oxides usually puts it 0.2 to 0.7 eV under the highest, and with nitrogen can put it further. Its conduction edge passes over up to as many empty levels that are spread over fewer than ten atoms.", "run_times": ["r²SCAN and HSE06 on the channel's crystal in our DFT code (4 atoms): 11 s on 16 vCPUs (Intel Xeon).", "melt, quench and vibrations of the glass with PET-MAD, 6 runs (100 atoms): 1,062 to 2,662 s each on 4 vCPUs (AMD EPYC, Intel Xeon).", "r²SCAN relaxation of the glass in our DFT code, 6 runs (100 atoms): 320 to 620 s each on 16 vCPUs (Intel Xeon).", "levels of the glass in our DFT code, once with HSE06 and twice with dielectric-dependent PBE0, 6 runs (100 atoms): 466 to 800 s each on 16 vCPUs (Intel Xeon).", "melt and quench of the insulator on the channel with PET-MAD, 10 runs (284 atoms): 561 to 2,391 s each on 16 vCPUs (AMD EPYC, Intel Xeon).", "r²SCAN relaxation of the stack in our DFT code, 10 runs (374 atoms): 471 to 1,195 s each on 16 vCPUs (Intel Xeon)."]}